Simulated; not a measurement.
{"formula": "WOF3", "space_group": "C2/m", "property": "a calculation that gave no result", "of": {"calculation": "magnetocrystalline anisotropy", "settings": {"functional": "r2SCAN", "self-consistent": false}}, "method": {"name": "magnetocrystalline anisotropy, for the crystal as relaxed in r²SCAN+U+rVV10 (U = 3 eV on W)", "program": "dft"}, "notes": ["The remaining notes are on the crystal's structure and ground state.", "The magnetic orders were compared without spin–orbit coupling, which is strong on W, and can change which is lowest.", "r²SCAN+U+rVV10 can choose the wrong magnetic order, or give one to a crystal that really has none.", "A U can give moments to a compound with one d electron that really has none, as it does the metal SrVO₃, and VO₂, whose ions really pair."], "caution": "The crystal's structure or ground state is in some doubt; see the notes after the results.", "structure": {"cell": {"a": 5.527, "b": 8.126, "c": 5.509, "beta": 90.17}, "sites": [["W", "4i", 0.2228, 0, 0.2491], ["O", "2a", 0, 0, 0], ["O", "2c", 0, 0, 0.5], ["F", "2b", 0, 0.5, 0], ["F", "2d", 0, 0.5, 0.5], ["F", "8j", 0.2185, 0.2732, 0.756]], "relaxed_in": "r²SCAN+U+rVV10 (U = 3 eV on W)", "starting_structure": "a guess, made by putting other elements into another crystal's structure, and relaxing or resizing it with learned potentials"}, "ground_state": {"method": "r²SCAN+U+rVV10", "program": "dft", "energy_above_hull_meV_per_atom": 0, "magnetic_order": "antiferromagnetic"}, "notes_on_the_results": {"notes": ["The anisotropy is not settled, since second variation couldn't be solved, and self-consistent runs alone aren't made for an order of so low a symmetry. The finest k-mesh has 200 points, with a smearing of 0.1 eV.", "The remaining notes are on the crystal's structure and ground state.", "The crystal's structure is within 0.1 Å of space group Cmcm.", "The crystal's relaxation began in space group Cmcm with 10 atoms in the primitive cell, and didn't keep that symmetry.", "The gap in r²SCAN+U+rVV10 may be too narrow, but a U on Mo or W can also open a gap in a crystal that is really a metal."]}, "run_times": {"this_calculation": ["r²SCAN single point with force-theorem magnetic anisotropy, stopped by an error (20 atoms, 72 k-points, spin-polarised): 86 s on 16 vCPUs (Intel Xeon).", "r²SCAN single point, 4 runs (20 atoms, spin-polarised): from 20 s (72 k-points) to 79 s (200 k-points) on 16 vCPUs (Intel Xeon), summing to 3.3 min.", "pymatgen, Ewald sums of magnetic dipoles: 1 s on 4 vCPUs (Intel Xeon).", "Together these used 76 vCPU-minutes."]}}